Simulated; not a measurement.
{"formula": "CaGeO3", "space_group": "I4_1/a", "property": "point defect", "of": {"defect": "O vacancy", "site": ["O", "16f", 0.0677, 0.3332, 0.0331]}, "method": {"name": "r²SCAN supercell at one k-point, searched from several starting structures in PBEsol, corrected for its size, and set against HSE06's band edges", "program": "VASP 6.6.1, with our DFT code for the band edges and the permittivity, and pydefect 0.10.1 for the correction", "known_error": "Seven anion vacancies' levels were 0.6 eV from measured ones on average; formation energies were 0.5 eV off for Schottky and Frenkel pairs, nearly all in halides, and a like calculation of neutral oxygen vacancies was 0.8 eV off."}, "notes": ["The remaining notes are on the crystal's structure and ground state.", "The measured crystal that matches it was made under high pressure, and may be only metastable at normal pressure.", "The gap in r²SCAN is typically 20 to 30% too narrow, by our tests."], "caution": "Some of these results are doubtful; see the notes after them.", "values": {"host_band_gap_eV": 4.58, "stable_charges": [2, 0], "further_charges_may_be_stable": true, "transition_levels": [{"charges": "+2/0", "above_valence_band_eV": 2.75, "below_conduction_band_eV": 1.82}], "formation_energy_with_fermi_level_at_valence_band_top_eV": {"+2": -3.98, "+1": -1.1, "0": 1.52}, "formation_energy_with_fermi_level_in_mid_gap_eV": 0.6, "growth_for_these_energies": {"favours_the_defect": "most", "chemical_potentials_from_elements_at_0_K_eV": {"O": -2.87}, "in_equilibrium_with": ["elemental Ge", "solid Ca₂GeO₄ from the Materials Project"]}, "opposite_growth": {"chemical_potentials_from_elements_at_0_K_eV": {"O": -1.1}, "in_equilibrium_with": ["O₂ gas at 1000 K and 1 bar"], "adds_to_formation_energy_eV": 1.77}, "capture_of_a_carrier": {"charge_before": 0, "captures": "hole", "zero_phonon_line_eV": 2.62, "relaxation_energy_eV": 1.1, "mean_phonon_energy_meV": 58, "huang_rhys_factor": 19.0, "classical_barrier_to_nonradiative_capture_eV": 0.53, "emission_peak_if_radiative_eV": 1.52, "emission_width_at_300_K_eV": 0.66}}, "structure": {"origin_choice": 2, "cell": {"a": 12.519, "c": 12.363}, "sites": [["Ca", "8c", 0, 0, 0], ["Ca", "8e", 0, 0.25, 0.373], ["Ca", "16f", 0.1244, 0.0034, 0.2473], ["Ge", "4a", 0, 0.25, 0.125], ["Ge", "4b", 0, 0.25, 0.625], ["Ge", "8d", 0, 0, 0.5], ["Ge", "16f", 0.1266, 0.0148, 0.7429], ["O", "16f", 0.0305, 0.0666, 0.8292], ["O", "16f", 0.0406, 0.1468, 0.5346], ["O", "16f", 0.0423, 0.4569, 0.3606], ["O", "16f", 0.0677, 0.3332, 0.0331], ["O", "16f", 0.1391, 0.4739, 0.5563], ["O", "16f", 0.1717, 0.0384, 0.0503]], "relaxed_in": "r²SCAN", "starting_structure": "a measured one from the Crystallography Open Database"}, "ground_state": {"method": "r²SCAN", "program": "our DFT code", "energy_above_hull_meV_per_atom": 0, "magnetic_order": "none"}, "notes_on_the_results": {"notes": ["Charges from +2 to 0 were calculated, in a supercell of 80 atoms whose images lie 10.8 Å apart. There, at one mean-value k-point, away from Γ, VASP relaxed eight defect structures with PBEsol, and then, with r²SCAN, the best at each charge that the defect held. A relaxation stops, often at its first step in the second functional, once it is predicted to gain under 4 meV more in the first or 8 meV in the second, and that gain is counted. One that runs out of steps may have up to 50 meV left. The size correction (after Kumagai and Oba) uses a static permittivity of 10.0 to 10.4 by axis. Of three sites it is on the one that is lowest at a charge of +2, by 0.23 and 0.82 eV in PBEsol. Its other charges were started only there, and on another site its levels may differ. Of the six sites that O has, only three were calculated.", "Aligned by the mean electrostatic potential, HSE06's valence-band top lies 0.81 eV below r²SCAN's, and its conduction-band bottom 0.34 eV above r²SCAN's, whose gap is 3.42 eV with the supercell's settings. Unless it is said below, a deep level stays put while those edges move, so its depth changes by that edge's shift.", "The level (+2/0) takes more than one electron at once (negative U), and there the charge +1 lies 0.13 eV higher.", "At a charge of +2, one Ge atom nearby moves 1.0 Å away from the site, and then has 4 O at 1.73 to 1.94 Å. At a charge of 0, its nearest Ge (at first 1.76 Å away) moves about 0.3 Å inwards.", "At a charge of 0 the defect can capture a hole from the valence-band top, which frees 2.62 eV. The atoms then move, by 2.5 amu^½ Å in mass-weighted distance, and give 1.10 eV to phonons, so the emission peaks at 1.52 eV. Of that relaxation, 0.36 eV is the correction for the cell's size, mostly for the ions' polarisation beyond it. The motion and its forces are only those within the cell. By the forces that set off that motion, the phonons' mean energy is 58 meV, and so the Huang–Rhys factor is 19. That makes the band 0.59 eV wide at half its height in the cold, and 0.66 eV at 300 K. The two states' parabolas cross 0.53 eV up, which is the classical barrier to capture without light. Any error in HSE06's gap passes into these energies. This capture is at the level (+1/0), 2.62 eV above the valence-band top and 1.96 eV below the conduction-band bottom. That isn't among the levels above, since the state at a charge of +1 misses being stable by 0.13 eV where it comes nearest. In that state, with one unpaired electron and 73% of the atoms' spin on one Ge and two O, its nearest Ge (at first 1.76 Å away) moves about 0.05 Å inwards. Stiff modes rule the phonons' mean energy, so the Huang–Rhys factor is a lower bound. The hole is taken from its band's edge, though by this method it first traps itself in this crystal, by 0.90 eV, which would lower the zero-phonon line by as much. In our tests in GaN, this method's emission peaks were 0.15 to 0.9 eV too low.", "No run was made at a negative charge, since the search stops where PBEsol shows no level of the defect's own for more electrons, so such a state isn't ruled out.", "O₂ is taken as no richer than at 1000 K and 1 bar, and all else is at 0 K. With the Fermi level less than 1.99 eV above the valence-band top its energy is below zero, so it would form until it had pushed the Fermi level back.", "Only the nearest neighbours are listed, so longer bonds may be left out. HSE06 often makes so wide a gap too narrow, by a few tenths of an eV or, in the widest, by over 2 eV, so levels may lie further from one edge or both than is given, and one just inside the true gap may be missed. The edges' error also passes into the formation energies of charged states, and of those with a shallow or localised carrier."]}, "run_times": {"this_property": ["Our DFT code, r²SCAN single point (80 atoms, 16 k-points): 16 s on 16 vCPUs (AMD EPYC).", "Our DFT code, HSE06 single point (80 atoms, 4 k-points): 3.2 min on 32 vCPUs (AMD EPYC).", "Our DFT code, r²SCAN single point with band energies (80 atoms, 3×3×3 k-mesh, bands at 4 k-points): 24 s on 16 vCPUs (AMD EPYC).", "Our DFT code, r²SCAN DFPT Γ-point phonons, permittivity and Born charges with their ground state (80 atoms, 16 k-points, further k-points of its own for the field's response): 5.7 min on 16 vCPUs (AMD EPYC).", "pydefect, finite-size charge corrections, 10 runs: 2 to 3 s each on 4 vCPUs (AMD EPYC), summing to 24 s.", "Its runs, timed or not, include those on the perfect crystal, and any on an element, but not those behind its hull of competing phases."]}}